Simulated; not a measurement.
{"formula": "Zr3Pt4Zn2", "space_group": "C2/m", "property": "electric field gradients and quadrupole couplings", "method": {"name": "r²SCAN", "program": "dft", "known_error": "These runs use's own PAW data, which differ from the ground state's."}, "notes": ["The gradients are for atoms at rest. Vzz is the tensor's principal value of largest size. A coupling is the size of eQVzz/h, for the isotope's tabulated quadrupole moment Q (Stone, IAEA, INDC(NDS)-0833, 2021). A site's number counts its element's sites in the structure's order.", "Spin–orbit coupling is left out, which can move the gradients at and beside Pt. In our tests it moved some heavy elements' by next to nothing, and Bi's in Bi₂Se₃ by over half."], "caution": "Some of these results are doubtful; see the notes after them.", "structure": {"cell": {"a": 8.208, "b": 4.692, "c": 8.429, "beta": 102.24}, "sites": [["Zr", "2a", 0, 0, 0], ["Zr", "4i", 0.3728, 0, 0.2602], ["Pt", "4i", 0.0493, 0, 0.334], ["Pt", "4i", 0.3128, 0, 0.9278], ["Zn", "4i", 0.268, 0, 0.5989]], "relaxed_in": "r²SCAN", "starting_structure": "a calculated one from the Alexandria database"}, "values": {"sites": {"Zr1": {"Vzz_1e21_V_per_m2": -3.45, "asymmetry": 0.4, "isotope": "91Zr", "quadrupole_coupling_size_MHz": 14.7, "highest_NQR_line_MHz": 4.28}, "Zr2": {"Vzz_1e21_V_per_m2": 5.16, "asymmetry": 0.53, "isotope": "91Zr", "quadrupole_coupling_size_MHz": 22.0, "highest_NQR_line_MHz": 6.27}, "Pt1": {"Vzz_1e21_V_per_m2": -6.18, "asymmetry": 0.7, "Vzz_axis": "along its bonds to Zn and Zr"}, "Pt2": {"Vzz_1e21_V_per_m2": 8.64, "asymmetry": 0.91, "Vzz_axis": "along its bonds to Zn and Zr"}, "Zn": {"Vzz_1e21_V_per_m2": -2.97, "asymmetry": 0.1, "isotope": "67Zn", "quadrupole_coupling_size_MHz": 8.75, "highest_NQR_line_MHz": 2.62}}}, "ground_state": {"method": "r²SCAN", "program": "dft", "energy_above_hull_meV_per_atom": 88, "magnetic_order": "none"}, "notes_on_the_results": {"notes": ["By Löwdin's projections in the DFT code, Pt1's d orbitals hold 9.04 electrons, and dxy + dx²−y² − (dxz + dyz)/2 − dz² is −0.01, with z along the axis of Vzz; Pt2's d orbitals hold 8.98 electrons, and dxy + dx²−y² − (dxz + dyz)/2 − dz² is +0.03, with z along the axis of Vzz. These counts move charge from anions to cations, so they compare only between sites with like neighbours, and to about 0.03 electron. A positive imbalance makes Vzz more positive, but uneven p orbitals, which aren't counted, often outweigh it.", "The gradient at Pt1 and Pt2 is what is left of large parts that cancel.", "At Zr1, Zr2 and Zn, a coarser mesh of k-points may change the gradient by up to a quarter, or by 0.04 × 10²¹ V/m² where it is small.", "We haven't compared a gradient at Pt1 and Pt2 with measurement, so the known error doesn't cover it.", "Where the asymmetry is near 1, Vzz's sign and axis say little."]}, "run_times": {"this_property": ["r²SCAN single point with electric field gradients (9 atoms, 2,592 k-points): 3.4 min on 16 vCPUs (Intel Xeon).", "r²SCAN single point with electric field gradients on a coarser k-mesh as a check (9 atoms, 1,176 k-points): 78 s on 4 vCPUs (Intel Xeon).", "r²SCAN single point (9 atoms, 576 k-points): 16 s on 16 vCPUs (AMD EPYC).", "Together these used 64 vCPU-minutes."]}}